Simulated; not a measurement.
{"formula": "Pd3Cu6Au", "space_group": "P2_1/m", "property": "plasma frequency and Fermi velocity", "method": {"name": "r²SCAN", "program": "The DFT code and BoltzTraP2 26.3.1", "known_error": "In our tests on 28 metals, its plasma frequencies missed the measured ones by 13% in the median and were mostly too high, most of all in the magnets Fe and FeSn, at 1.7 and 2.6 times the measured."}, "notes": ["The sums over the Fermi surface are at 300 K, without spin–orbit coupling. The plasma frequency is Drude's, unscreened. All electrons are taken to have one mean free path λ, which isn't calculated. Correlations that make electrons heavier are left out."], "caution": "Some of these results are doubtful; see the notes after them.", "values": {"plasma_frequency_eV": 5.78, "rms_fermi_velocity_1e5_m_per_s": 7.56, "resistivity_times_mean_free_path_1e-16_ohm_m2": 11.9, "lowest_plasma_frequency_eV": 5.54, "highest_plasma_frequency_eV": 6.17, "resistivity_times_mean_free_path_along_best_axis_1e-16_ohm_m2": 11.0, "resistivity_times_mean_free_path_along_worst_axis_1e-16_ohm_m2": 12.6}, "structure": {"cell": {"a": 7.943, "b": 3.905, "c": 8.532, "beta": 95.32}, "sites": [["Pd", "2e", 0.0524, 0.25, 0.399], ["Pd", "2e", 0.2511, 0.25, 0.9906], ["Pd", "2e", 0.8478, 0.25, 0.8043], ["Cu", "2e", 0.1452, 0.25, 0.7006], ["Cu", "2e", 0.3516, 0.25, 0.2907], ["Cu", "2e", 0.5497, 0.25, 0.9079], ["Cu", "2e", 0.6539, 0.25, 0.1988], ["Cu", "2e", 0.7544, 0.25, 0.4987], ["Cu", "2e", 0.9494, 0.25, 0.1023], ["Au", "2e", 0.4459, 0.25, 0.6082]], "relaxed_in": "r²SCAN", "starting_structure": "a calculated one from the Alexandria database"}, "ground_state": {"method": "r²SCAN", "program": "dft", "energy_above_hull_meV_per_atom": 23, "magnetic_order": "none"}, "notes_on_the_results": {"notes": ["The plasma frequency is 6.17 eV at 10° from the normal to the bc plane, 5.60 at 10° from c and 5.54 along b, with a root mean square of 5.78. On their own k-mesh, these sums have 0.29 states per eV and atom at the Fermi level.", "The resistivity times λ is 11.0 × 10⁻¹⁶ Ω m² at 9° from the normal to the bc plane, 12.1 at 9° from c and 12.6 along b, with a harmonic mean of 11.9.", "A check of the slopes at some points suggests that the interpolation makes the plasma frequency about 5% too low."]}, "run_times": {"this_property": ["r²SCAN single point with band energies, 52 runs (20 atoms, 180 k-points): from 39 s (bands at 88 k-points) to 2.7 min (bands at 443 k-points) on 16 vCPUs, summing to 89 min.", "BoltzTraP2, band interpolation and Boltzmann transport, 4 runs (20 atoms, 9 bands): from 6 s (88 irreducible k-points) to 22 s (1,596 irreducible k-points) on 4 vCPUs (AMD EPYC), summing to 49 s.", "BoltzTraP2, band interpolation and Boltzmann transport, 2 runs (20 atoms, 9 bands): 38 s (4,505 irreducible k-points) and 8.4 min (12,408 irreducible k-points) on 32 vCPUs.", "Together these used 29 vCPU-hours."]}}